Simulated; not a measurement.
{"material": "amorphous Hf₆₄Sr₂₂Sc₁₄ oxynitride with 18% N", "nominal_atomic_percent": {"Hf": 24.91, "N": 10.99, "O": 50.08, "Sc": 5.45, "Sr": 8.56}, "how_its_cells_were_made": "The learned potential PET-MAD-S 1.6 cooled 6 melts of about 98 atoms (starting temperature 4300 to 4500 K) at 96 to 99 K/ps, with its pressure corrected to DFT's, to 45% of their starting temperature, and then to 300 K in a few ps. VASP, in r²SCAN+rVV10 without spin, then relaxed each glass's atoms and volume at 0 K. Springs kept the hot anions from pairing. So fast a quench leaves more disorder than a real glass has, and the composition may really crystallise or unmix.", "cell": "Number 2 of 6. One cell's values scatter about the glass's.", "atoms_in_the_cell": {"Hf": 25, "N": 11, "O": 49, "Sc": 5, "Sr": 8}, "structure": {"method": "A learned potential's quench, last relaxed in r²SCAN+rVV10 by our DFT code.", "cubic_cell_side_angstrom": 11.264, "positions_angstrom": {"Hf": [[2.92, 8.96, 4.95], [4.93, 6.67, 5.73], [6.19, 0.71, 7.58], [2.31, 6.84, 8.1], [3.33, 9.74, 8.02], [8.09, 3.65, 1.22], [4.94, 8.93, 2.66], [4.85, 6.89, 10.36], [9.66, 4.24, 4.69], [0.78, 6.74, 3.48], [2.32, 0.29, 2.36], [2.58, 4.42, 10.38], [0.79, 3.65, 1.9], [10.99, 5.84, 10.73], [2.52, 8.26, 0.34], [9.23, 6.62, 2.38], [10.75, 9.76, 4.25], [8.02, 6.72, 10.63], [8.01, 9.58, 1.74], [10.84, 9.35, 0.66], [4.39, 3.7, 7.55], [3.08, 3.78, 4.53], [10.43, 1.12, 2.83], [4.28, 2.78, 1.53], [0.9, 4.05, 7.55]], "N": [[5.12, 10.46, 8.35], [9.81, 10.47, 2.13], [9.03, 8.06, 0.61], [3.43, 10.03, 3.25], [3.31, 8.28, 9.66], [4.6, 8.05, 0.89], [4.42, 7.46, 3.97], [3.7, 7.93, 6.73], [4.52, 4.65, 5.76], [0.79, 1.62, 1.61], [1.09, 5.47, 9.21]], "O": [[1.59, 9.99, 0.94], [3.91, 5.56, 8.94], [10.18, 6.21, 4.31], [3.17, 6.11, 0.16], [2.64, 3.22, 8.69], [3.24, 2.07, 3.39], [6.57, 10.02, 3.15], [2.65, 3.98, 1.26], [0.58, 7.65, 11.13], [6.76, 7.36, 5.97], [1.77, 10.95, 8.58], [9.25, 9.44, 8.0], [9.47, 6.21, 9.37], [2.19, 7.37, 2.25], [6.29, 2.82, 1.51], [10.78, 8.15, 2.7], [0.53, 3.94, 11.15], [8.39, 4.72, 3.03], [7.71, 7.77, 2.97], [9.03, 5.41, 0.62], [11.07, 10.36, 6.36], [4.32, 3.35, 10.84], [0.87, 8.2, 8.01], [6.18, 1.45, 9.5], [3.7, 0.93, 0.97], [11.19, 5.65, 1.82], [8.2, 3.35, 5.56], [10.43, 4.62, 6.55], [1.67, 5.79, 6.55], [9.18, 8.95, 5.17], [8.24, 0.97, 7.77], [9.65, 0.39, 4.6], [10.91, 3.09, 3.66], [2.07, 3.13, 6.09], [5.05, 2.03, 6.61], [7.26, 10.54, 0.27], [6.17, 4.04, 8.28], [10.69, 10.56, 10.35], [6.38, 5.48, 11.03], [8.18, 3.21, 10.52], [2.99, 10.48, 6.13], [6.54, 7.82, 9.87], [11.17, 2.46, 8.23], [0.86, 11.24, 3.8], [9.15, 2.12, 1.66], [1.87, 4.98, 3.53], [7.01, 10.51, 6.11], [1.01, 8.32, 4.81], [4.56, 4.35, 3.0]], "Sc": [[6.21, 3.39, 10.13], [9.02, 10.89, 6.45], [11.19, 9.86, 8.38], [3.67, 6.01, 2.2], [7.29, 8.88, 4.75]], "Sr": [[6.94, 8.81, 7.88], [10.31, 7.18, 6.76], [1.06, 1.32, 10.2], [8.6, 0.75, 10.29], [1.33, 0.87, 6.28], [8.77, 3.39, 7.94], [6.27, 3.02, 4.44], [5.1, 10.87, 10.76]]}}, "density": {"method": "The volume that VASP's r²SCAN+rVV10 gave after the learned potential's quench.", "known_error": "It was 4% from the measured density (root mean square) in 45 oxide glasses and dense films.", "g_per_cm3": 7.35}, "thermal_conductivity": {"method": "Calculated by the harmonic theory of Allen and Feldman, in r²SCAN+rVV10 without spin, by our plane-wave PAW DFT code. That relaxed the cell's atoms again at its volume, to 0.003 eV/Å, and found its force constants by perturbation theory, at 500 eV and Γ. They were interpolated to 4×4×4 wavevectors, with the long-ranged forces of the Born charges. A mode's diffusivity sums its couplings to the others by the heat flux, and we gave that sum's delta function a Gaussian's standard deviation of 1.1 meV, which is four spacings of the lower half of the modes. The modes have Bose–Einstein statistics, and the structure is frozen at every temperature. Anharmonicity, the long free paths of sound waves, any electrons' heat and a film's interfaces are left out.", "known_error": "It usually reads low, and it failed its check on films. For about 55 bulk oxide glasses at room temperature, it gave a median 0.8 of the measured value, and 0.65 to 1.1 for eight in ten. About a quarter of those were measured as diffusivities, which we multiplied by our own heat capacities. For 19 oxide and nitride films the median was 0.8 too, but that range was 0.5 to 1.6, and it predicted the changes between one laboratory's films no better than assuming none. In–Zn and In–Ga–Zn oxides read 0.45 to 0.75, and no oxide of Hf or Zr could be checked. Other temperatures are nearly unchecked, and the cold values can be much lower still, as Si₃N₄'s was at 100 K.", "at_300_k_w_per_m_k": 0.702, "along_x_y_and_z_at_300_k_w_per_m_k": [0.745, 0.67, 0.692], "by_temperature_w_per_m_k": {"100 K": 0.378, "150 K": 0.499, "200 K": 0.59, "250 K": 0.655, "300 K": 0.702, "400 K": 0.761, "500 K": 0.793, "600 K": 0.812}}, "dielectric_response": {"method": "Perturbation theory in r²SCAN+rVV10 by our DFT code, on a shifted 2×2×2 mesh, with the ions' part from the harmonic modes at Γ. One soft mode can dominate that part in a cell.", "known_error": "These weren't themselves checked against measurements. In 356 oxide cells both constants were a median 2% above those of a method in VASP, whose static constant erred by about 25% against measured oxides. That one was 1.6 to 1.8 times too high for five of nine films with much La or Zr, and only 0.4 to 0.6 of the four highest measured constants, those of Nb₂O₅, SrTa₂O₆, LaLuO₃ and a bismuth borate.", "electronic_dielectric_constant": 4.28, "static_dielectric_constant": 20.2, "mean_born_charges_e": {"Hf": 4.54, "N": -3.01, "O": -2.43, "Sc": 3.6, "Sr": 2.6}}, "run_times": ["r²SCAN+rVV10 relaxation, perturbation theory with a field and Allen–Feldman sums in our DFT code (98 atoms): 908 s on 16 vCPUs (AMD EPYC)."]}